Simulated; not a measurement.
{"formula": "Ag2Au6Sb", "space_group": "Cmmm", "property": "Bader charges", "method": {"name": "r²SCAN, with Bader's analysis of the density", "program": "our DFT code", "known_error": "In our tests on over 100 crystals, our DFT code's and VASP's mean charges of an element differed by 0.01 e in the median, and by about 0.3 e at most, in perchlorates, where our DFT code's match a calculation with all the electrons."}, "notes": ["Sites are numbered by element in the order of the structure's list, and are given only where an element's atoms differ by 0.05 e or more.", "A Bader charge is not an oxidation state: in a salt it's usually smaller, and in an alloy it also counts how the atoms share the space.", "Our own script averages the atoms' charges, and gives any maximum of the density on a bond between two like atoms of a non-metal or metalloid to those atoms.", "Electrons between the atoms, as in an electride, count as an atom's unless the density has a maximum there.", "The values leave out spin–orbit coupling."], "structure": {"cell": {"a": 8.119, "b": 14.407, "c": 2.897}, "sites": [["Ag", "4i", 0, 0.1851, 0], ["Au", "4g", 0.1661, 0, 0], ["Au", "8q", 0.1844, 0.3363, 0.5], ["Sb", "2c", 0.5, 0, 0.5]], "relaxed_in": "r²SCAN", "starting_structure": "a calculated one from the Alexandria database"}, "values": {"mean_charges_e": {"Ag": 0.28, "Au": -0.17, "Sb": 0.48}, "charges_of_unlike_sites_e": {"Au1": -0.13, "Au2": -0.19}, "mean_basin_volumes_Å3": {"Ag": 16.6, "Au": 19.5, "Sb": 19.1}}, "ground_state": {"method": "r²SCAN", "program": "our DFT code", "energy_above_hull_meV_per_atom": 107, "magnetic_order": "none"}, "notes_on_the_results": {"notes": ["The remaining notes are on the crystal's structure and ground state.", "The crystal's relaxation began in space group C2/m with 9 atoms in the primitive cell, and ended within 0.03 Å of the higher symmetry of space group Cmmm."]}, "run_times": {"this_property": ["Our DFT code, r²SCAN single point with Bader charges (9 atoms, 540 k-points): 20 s on 16 vCPUs (Intel Xeon)."]}}